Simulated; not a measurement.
{"formula": "Na2TlTiBr6", "space_group": "P1", "property": "refractive index and optical absorption", "method": {"name": "r²SCAN+U+rVV10 by independent particles, moved to HSE06's gap, without excitons, local fields, phonons or spin–orbit coupling", "program": "dft", "known_error": "We have no test on magnets, and in our tests on 54 other crystals with direct gaps over 1.2 eV, it missed the refractive index measured below the gap by 3% on average."}, "notes": ["In a magnet one shift for all transitions is crude, and those within an ion's own shell, which colour many such crystals, are missing. If p, d or f levels of Tl form a band edge, spin–orbit coupling mixes them, which can brighten a weak or forbidden transition, though not one that parity forbids, and can shrink the spread between polarisations.", "HSE06 can hold up moments and open a false gap in a compound that is really a metal, as many with one d electron or a mixed valence are.", "The onsets share the error of HSE06's gap. In our tests on 44 magnetic insulators of 3d metals, HSE06 missed the measured gap, mostly an edge of absorption, by 0.7 eV on average, and was usually too wide.", "Coordinates of k are in the reciprocal axes of the conventional cell.", "The remaining notes are on the crystal's structure and ground state.", "In our tests on five chlorides and bromides, the gap in r²SCAN with a U was up to 1.5 eV too narrow.", "r²SCAN+U+rVV10 can choose the wrong magnetic order, or give one to a crystal that really has none.", "A U can give moments to a compound with one d electron that really has none, as it does the metal SrVO₃, and VO₂, whose ions really pair.", "With a U, an order of the d orbitals can distort a crystal far more than it really does."], "caution": "The crystal's structure or ground state is in some doubt; see the notes after the results.", "structure": {"cell": {"a": 7.206, "b": 7.262, "c": 7.841, "alpha": 90.39, "beta": 117.07, "gamma": 119.55}, "sites": [["Na", "1a", 0, 0, 0], ["Na", "1a", 0.0436, 0.526, 0.5633], ["Tl", "1a", 0.4152, 0.707, 0.1254], ["Ti", "1a", 0.383, 0.1916, 0.5704], ["Br", "1a", 0.1784, 0.3721, 0.3289], ["Br", "1a", 0.2243, 0.262, 0.7877], ["Br", "1a", 0.5264, 0.1553, 0.3291], ["Br", "1a", 0.5277, 0.97, 0.789], ["Br", "1a", 0.8227, 0.5664, 0.7864], ["Br", "1a", 0.9579, 0.8083, 0.3286]], "relaxed_in": "r²SCAN+U+rVV10 (U = 1.4 eV on Ti)", "starting_structure": "a calculated one from the Alexandria database"}, "values": {"refractive_index_at_long_wavelengths": 1.92, "electronic_permittivity": 3.68, "refractive_index_at_589_nm": 2.0, "refractive_index_at_589_nm_by_polarisation": {"at 57° from a": 1.98, "at 18° from c": 2.0, "at 26° from b": 2.01}, "birefringence_at_long_wavelengths": 0.023, "birefringence_at_589_nm": 0.034, "abbe_number": null, "onset_of_direct_absorption_at_1_per_μm_eV": 2.65, "onset_above_band_gap_eV": 0.19, "onset_of_direct_absorption_at_10_per_μm_eV": 3.87, "direct_absorption_at_589_nm_per_μm": 0, "efficiency_of_an_ideal_solar_cell_0.5_μm_thick_by_direct_absorption_percent": 6.3}, "ground_state": {"method": "r²SCAN+U+rVV10", "program": "dft", "energy_above_hull_meV_per_atom": 42, "magnetic_order": "ferromagnetic", "kind_of_order_is_decided_in_this_method": false}, "notes_on_the_results": {"notes": ["Every transition is moved up by 0.86 eV, which makes the least direct gap 2.55 eV, as in HSE06. The band gap in HSE06 is 2.46 eV, and without phonons nothing is absorbed between the two.", "The transition across r²SCAN+U+rVV10's least direct gap, at the zone-boundary point k = (0.5, 0, 0), is forbidden or nearly so: its Kane energy 2|p|²/m is under 0.01 eV. No transition at that point up to 3.0 eV higher has a mean Kane energy of 1 eV.", "Some polarisation reaches 1 per μm at 2.58 eV, and at 2.67 eV all of them do, a spread of 0.10 eV. The first polarisation lies at 43° from c and the last at 33° from c, 30° apart.", "Up to 10 eV, the mean ε₂, smoothed by 0.1 eV, has 5 peaks, of which the lowest in energy and the most prominent are 0.19 at 2.7 eV, 1.7 at 4.1 eV, 2.6 at 4.9 eV and 5.0 at 6.8 eV.", "The mean index rises by 0.0949 from 656 to 486 nm, for an Abbe number of 10.5, which doesn't count, since the crystal absorbs at or near those wavelengths.", "Sunlight (AM1.5G) offers 6.7 mA/cm² above the band gap of 2.46 eV, of which a film 500 nm thick on a mirror, with no reflection at its front, absorbs 3.2 by direct transitions. With only the radiative loss of a perfect absorber with that gap, a film's efficiency would be 6.3%.", "The remaining notes are on the crystal's structure and ground state.", "The crystal's relaxation began in space group R3 with 10 atoms in the primitive cell, and didn't keep that symmetry.", "The magnetic order is undecided, since the lowest states are too close to rank with confidence. The spins lie 7.2 Å or more apart and hardly couple, so they would be paramagnetic at all but the lowest temperatures.", "The gap depends on the order: in r²SCAN+U+rVV10 and on the same k-points, another state, with opposed spins and no net moment, has a gap that is 0.16 eV wider."]}, "run_times": {"this_property": ["HSE06 single point with band energies (10 atoms, 3×3×3 k-mesh, bands at 7 k-points, spin-polarised): 60 s on 16 vCPUs (Intel Xeon).", "r²SCAN+U+rVV10 single point with independent-particle optics (10 atoms, 144 k-points, 72-point k-mesh for the optics, 102 bands, k·p interpolation between the k-points, spin-polarised): 2.5 min on 16 vCPUs (Intel Xeon).", "r²SCAN+U+rVV10 single point with independent-particle optics (10 atoms, 144 k-points, 1 k-point for the optics, 25 empty bands, spin-polarised): 3.0 min on 16 vCPUs (Intel Xeon).", "Together these used 1.7 vCPU-hours."]}}